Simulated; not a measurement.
{"material": "amorphous Y₀.₆La₀.₄O₁.₅ on InAs", "family": "amorphous insulators on silicon, germanium and other cubic channels", "design": {"channel": "InAs", "host": "Y", "guest": "La", "share": 0.4, "nitrogen": 0}, "what": "one cell of amorphous Y₀.₆La₀.₄O₁.₅", "formula": "La15Y23O57", "method": "Quenched from the melt with the learned potential PET-MAD, which also gave the vibrations, and relaxed with its cell in r²SCAN (our DFT code). The gap with vibrations is from one snapshot, so its difference from the gap at rest is noisy. A gap is at Γ. It passes over one filled level for every 20 anions, and up to as many empty ones that are spread over fewer than ten atoms. The optical permittivity is from r²SCAN in VASP.", "check_against_measurements": {"summary": "This method failed its check, against internal photoemission from one group on 12 channels and photoemission from seven groups on silicon. Between channels, a change in the insulator's conduction edge over the channel's valence edge was 0.68 eV off (root mean square), where 0.5 was allowed and predicting no change gives 0.70. A change of insulator was 0.69 eV off for electrons, against 0.64, and 0.87 for holes, against 0.92. Without silica, both were about twice as far off as predicting no change. Against internal photoemission, the conduction edges of insulators other than silica lay 0.5 eV too low on silicon, on average, and 0.5 eV too high on germanium. Barriers for holes were 0.7 eV too high on average, and Al₂O₃'s and HfO₂'s on silicon 0.9 to 2.3 eV too high. Nine of the alloy channels weren't compared, SiGe among them. The channel's gap, which the barrier for electrons subtracts, is unchecked, as are the density, the permittivity and the bonds.", "properties": {}}, "caveats": ["By our own rule, a cell is partly crystallised if its cations' strongest Bragg peak is over half a perfect crystal's. Glassy ones have 0.15 to 0.4 of it, and some lie between.", "The hybrid's gaps of these glasses can miss those of real films by about 2 eV either way. Silica's is 9.9 eV against a measured 8.9 (Afanas'ev and Stesmans, 2000)."], "quench_ps": 13.8, "partly_crystallised": false, "density_g_cm3": 5.15, "optical_permittivity_zz": 3.763, "gap_ev": {"r2scan": 3.64, "hse06": 4.638, "dielectric_dependent_pbe0": 5.507, "dielectric_dependent_pbe0_with_vibrations": 5.171}, "cations": {"La": {"anions_around": 6.067, "median_bond_angstrom": 2.446}, "Y": {"anions_around": 5.783, "median_bond_angstrom": 2.267}}, "largest_force_left_ev_angstrom": 0.06, "structure_from_learned_potential": {"lattice_angstrom": [[11.731, 0.0, 0.0], [0.0, 11.731, 0.0], [0.0, 0.0, 11.731]], "sites_fractional": [["O", 0.6097, 0.931, 0.5595], ["Y", 0.3088, 0.374, 0.9358], ["Y", 0.4314, 0.2667, 0.3862], ["O", 0.5657, 0.1418, 0.7302], ["Y", 0.3912, 0.7805, 0.4431], ["Y", 0.6463, 0.2077, 0.8969], ["O", 0.8124, 0.1344, 0.8251], ["O", 0.3735, 0.1508, 0.5358], ["O", 0.8395, 0.8226, 0.3875], ["O", 0.1089, 0.0998, 0.5333], ["La", 0.9528, 0.9957, 0.3908], ["O", 0.2255, 0.6338, 0.6587], ["Y", 0.2479, 0.7155, 0.9808], ["O", 0.3386, 0.7726, 0.8259], ["Y", 0.5107, 0.3179, 0.6765], ["La", 0.9679, 0.2725, 0.8909], ["La", 0.6328, 0.0344, 0.1994], ["O", 0.5795, 0.9185, 0.8016], ["Y", 0.1674, 0.2887, 0.2587], ["O", 0.8354, 0.0962, 0.5608], ["Y", 0.4517, 0.0135, 0.6368], ["La", 0.1812, 0.5082, 0.4811], ["O", 0.5273, 0.501, 0.631], ["O", 0.258, 0.3335, 0.4255], ["O", 0.1254, 0.4096, 0.9101], ["O", 0.4924, 0.9171, 0.3251], ["O", 0.8013, 0.3501, 0.2769], ["O", 0.0833, 0.8952, 0.8084], ["Y", 0.2461, 0.0421, 0.4235], ["O", 0.8155, 0.7606, 0.997], ["La", 0.7482, 0.5086, 0.7245], ["O", 0.9111, 0.6484, 0.7243], ["O", 0.0074, 0.6215, 0.4575], ["O", 0.7097, 0.6838, 0.5432], ["O", 0.2492, 0.8787, 0.3239], ["O", 0.778, 0.4486, 0.5005], ["O", 0.4267, 0.7574, 0.0798], ["O", 0.002, 0.8861, 0.2259], ["Y", 0.7205, 0.0281, 0.6969], ["Y", 0.5994, 0.5256, 0.4661], ["La", 0.9906, 0.0224, 0.6733], ["La", 0.894, 0.2007, 0.1796], ["O", 0.5339, 0.676, 0.3707], ["O", 0.4509, 0.7413, 0.619], ["O", 0.1984, 0.64, 0.1495], ["Y", 0.8981, 0.742, 0.5564], ["O", 0.9265, 0.6162, 0.2102], ["Y", 0.3911, 0.1878, 0.108], ["Y", 0.8569, 0.7854, 0.1798], ["O", 0.7242, 0.1917, 0.0712], ["O", 0.5776, 0.2949, 0.5028], ["O", 0.5055, 0.4345, 0.3209], ["O", 0.8293, 0.8717, 0.7099], ["O", 0.3439, 0.3608, 0.7474], ["O", 0.2871, 0.6429, 0.3751], ["Y", 0.9316, 0.7788, 0.8557], ["La", 0.2074, 0.2449, 0.6374], ["O", 0.302, 0.3764, 0.1453], ["O", 0.3368, 0.5576, 0.9213], ["O", 0.5007, 0.2922, 0.998], ["La", 0.7563, 0.2471, 0.4568], ["O", 0.6059, 0.6454, 0.8193], ["O", 0.4758, 0.0194, 0.0678], ["O", 0.3077, 0.1442, 0.275], ["Y", 0.6525, 0.8197, 0.3953], ["La", 0.6246, 0.3661, 0.1579], ["Y", 0.2205, 0.8228, 0.6845], ["O", 0.259, 0.9108, 0.0201], ["Y", 0.6205, 0.7754, 0.6829], ["O", 0.5383, 0.206, 0.2425], ["O", 0.2562, 0.1884, 0.9836], ["O", 0.6502, 0.3575, 0.7947], ["Y", 0.3665, 0.9039, 0.1809], ["O", 0.7873, 0.091, 0.3161], ["La", 0.3963, 0.5658, 0.2112], ["O", 0.0888, 0.1564, 0.7851], ["Y", 0.431, 0.915, 0.9071], ["O", 0.6819, 0.8376, 0.1973], ["O", 0.0689, 0.6623, 0.9312], ["O", 0.3247, 0.007, 0.7835], ["O", 0.0191, 0.3144, 0.0927], ["Y", 0.1879, 0.0398, 0.9032], ["La", 0.074, 0.5317, 0.7658], ["Y", 0.4038, 0.6017, 0.7457], ["La", 0.617, 0.7043, 0.0156], ["O", 0.0709, 0.4423, 0.3051], ["La", 0.0581, 0.5116, 0.0854], ["O", 0.0959, 0.398, 0.6208], ["O", 0.8979, 0.4288, 0.8221], ["O", 0.3101, 0.9175, 0.551], ["O", 0.581, 0.5502, 0.1131], ["La", 0.1116, 0.7365, 0.3041], ["O", 0.0429, 0.8648, 0.5523], ["Y", 0.9038, 0.4997, 0.3552], ["O", 0.0456, 0.1484, 0.2972]]}, "structure_after_r2scan": {"lattice_angstrom": [[11.787, -0.084, 0.049], [-0.084, 11.892, -0.236], [0.049, -0.236, 11.599]], "sites_fractional": [["O", 0.6078, 0.9248, 0.5629], ["Y", 0.3021, 0.37, 0.9416], ["Y", 0.4366, 0.2682, 0.3925], ["O", 0.5733, 0.1446, 0.7315], ["Y", 0.394, 0.7814, 0.4404], ["Y", 0.6453, 0.2131, 0.9001], ["O", 0.8051, 0.1334, 0.8336], ["O", 0.3797, 0.154, 0.5467], ["O", 0.8358, 0.8186, 0.3807], ["O", 0.117, 0.1076, 0.5096], ["La", 0.9564, 0.0059, 0.3668], ["O", 0.2288, 0.6211, 0.6703], ["Y", 0.2454, 0.7142, 0.9931], ["O", 0.3502, 0.757, 0.8407], ["Y", 0.5168, 0.318, 0.6806], ["La", 0.9534, 0.2726, 0.8603], ["La", 0.6397, 0.0458, 0.1969], ["O", 0.5823, 0.92, 0.8012], ["Y", 0.1743, 0.2777, 0.2779], ["O", 0.8453, 0.0959, 0.5676], ["Y", 0.4595, 0.0175, 0.6461], ["La", 0.1883, 0.5157, 0.4943], ["O", 0.5318, 0.4991, 0.6317], ["O", 0.2631, 0.3387, 0.4355], ["O", 0.1201, 0.4042, 0.912], ["O", 0.4908, 0.9212, 0.3318], ["O", 0.7815, 0.3631, 0.2917], ["O", 0.0975, 0.8865, 0.7954], ["Y", 0.2633, 0.034, 0.4308], ["O", 0.8151, 0.7532, 0.9924], ["La", 0.7477, 0.5163, 0.7191], ["O", 0.9135, 0.6544, 0.7227], ["O", 0.0143, 0.6165, 0.4609], ["O", 0.7094, 0.6869, 0.548], ["O", 0.2549, 0.8739, 0.3264], ["O", 0.7775, 0.4591, 0.5117], ["O", 0.4295, 0.7668, 0.0813], ["O", 0.0033, 0.8773, 0.2168], ["Y", 0.7303, 0.0224, 0.6996], ["Y", 0.6011, 0.53, 0.4649], ["La", 0.0103, 0.0085, 0.6535], ["La", 0.8902, 0.2382, 0.1788], ["O", 0.5382, 0.6798, 0.3746], ["O", 0.4345, 0.7342, 0.623], ["O", 0.1959, 0.6367, 0.1567], ["Y", 0.8952, 0.747, 0.5514], ["O", 0.9256, 0.6154, 0.2178], ["Y", 0.3907, 0.1865, 0.1077], ["Y", 0.8562, 0.7789, 0.1788], ["O", 0.7158, 0.1897, 0.0788], ["O", 0.5849, 0.2901, 0.505], ["O", 0.4977, 0.4356, 0.3275], ["O", 0.8508, 0.8787, 0.7048], ["O", 0.3513, 0.3714, 0.7528], ["O", 0.2863, 0.6424, 0.3805], ["Y", 0.9379, 0.7822, 0.8557], ["La", 0.211, 0.2501, 0.6379], ["O", 0.2919, 0.3672, 0.1531], ["O", 0.3361, 0.5519, 0.9429], ["O", 0.4963, 0.2935, 0.0013], ["La", 0.7659, 0.2526, 0.4715], ["O", 0.5918, 0.6504, 0.8225], ["O", 0.4775, 0.0227, 0.0706], ["O", 0.3104, 0.1386, 0.2806], ["Y", 0.6515, 0.8266, 0.3899], ["La", 0.6202, 0.3691, 0.1631], ["Y", 0.2537, 0.8097, 0.6975], ["O", 0.2601, 0.9104, 0.0211], ["Y", 0.6034, 0.7715, 0.6814], ["O", 0.5332, 0.2095, 0.2428], ["O", 0.2603, 0.1845, 0.9785], ["O", 0.6544, 0.3609, 0.7981], ["Y", 0.3687, 0.9115, 0.1844], ["O", 0.7931, 0.1093, 0.3155], ["La", 0.3863, 0.5582, 0.2091], ["O", 0.0986, 0.1447, 0.7772], ["Y", 0.4385, 0.9055, 0.9177], ["O", 0.6846, 0.8469, 0.1929], ["O", 0.0675, 0.6655, 0.9349], ["O", 0.3356, 0.9876, 0.7905], ["O", 0.918, 0.3616, 0.0378], ["Y", 0.1923, 0.033, 0.9003], ["La", 0.0682, 0.5322, 0.7689], ["Y", 0.4069, 0.5851, 0.7624], ["La", 0.6152, 0.7005, 0.0218], ["O", 0.0379, 0.405, 0.2781], ["La", 0.0468, 0.5078, 0.0838], ["O", 0.1022, 0.3962, 0.6197], ["O", 0.9009, 0.4207, 0.7708], ["O", 0.317, 0.9164, 0.5587], ["O", 0.5719, 0.5502, 0.1191], ["La", 0.1072, 0.7415, 0.316], ["O", 0.0378, 0.8677, 0.5064], ["Y", 0.9012, 0.5011, 0.3584], ["O", 0.0416, 0.1491, 0.2566]]}, "run_times": ["r²SCAN and HSE06 on the channel's crystal in our DFT code (8 atoms): 52 s on 16 vCPUs (AMD EPYC).", "melt, quench and vibrations of the glass with PET-MAD, 6 runs (95 atoms): 1,734 to 2,114 s each on 4 vCPUs (AMD EPYC).", "r²SCAN relaxation of the glass in our DFT code, 6 runs (95 atoms): 116 to 530 s each on 16 vCPUs (AMD EPYC, Intel Xeon).", "levels of the glass in our DFT code, once with HSE06 and twice with dielectric-dependent PBE0, 6 runs (95 atoms): 254 to 1,457 s each on 16 vCPUs (AMD EPYC, Intel Xeon).", "melt and quench of the insulator on the channel with PET-MAD, 10 runs (245 atoms): 675 to 1,575 s each on 16 vCPUs (AMD EPYC, Intel Xeon).", "r²SCAN relaxation of the stack in our DFT code, 10 runs (245 atoms): 369 to 1,183 s each on 16 vCPUs (AMD EPYC, Intel Xeon)."]}